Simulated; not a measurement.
{"series": "Hyperfine couplings: pairs of H in oxygen vacancies in amorphous Ga–Zn oxide (Ga:Zn = 2:1)", "what_changes": "the site", "about": "These values are gathered from the members' own records, and the series may have further members that aren't given here. A pair of members is compared in the methods that have both. The methods disagree on it if two put it in opposite orders, each by more than any stated margin, and it's otherwise too close to tell if one is within that margin. Signs are counted likewise. A percentage is null where the mean size is within the margin. Agreement between methods doesn't show that they're right.", "quantities": [{"quantity": "the standard deviation of the whole ESR pattern at charge +1 (with a neutral H atom or a hole on O), in mT", "methods_and_checks": ["Plane-wave PAW DFT in VASP 6.6.1, with the potentials In_d, Ga_d_GW, Zn, O and H, at 450 eV, in a periodic amorphous cell of about 72 metal atoms, made self-consistent at the one k-point (¼, ¼, ¼). Each run begins with a rough one in PBEsol, which in a charged cell gives a BRMIX warning, as it starts from neutral atoms. Every run is a single point at a structure that r²SCAN relaxed in our DFT code, in a cell that a learned potential had quenched. A defect's structure is a minimum from a search about one site. It needn't be the lowest there, nor its charge the stable one. The cell has one defect for about 100 O, and a uniform background cancels any charge. Its O are matched to the perfect film's by the least movement, which also names any vacant site, and a distance from the defect is from the nearest of that site and its H. r²SCAN and LAK are meta-GGAs, and HSE06 is a screened hybrid. A hyperfine coupling, as ESR or ENDOR sees it, is between the cell's one unpaired electron and a nucleus, with the atoms at rest, scalar relativity and no spin–orbit coupling. It has an isotropic (Fermi contact) part and a dipolar one, and its principal values include both. The core's polarisation is included for O, and left out for the metals. The nuclear g-factors are 5.586 for ¹H, −0.758 for ¹⁷O, 1.231 for ¹¹⁵In, 1.344 for ⁶⁹Ga and 0.350 for ⁶⁷Zn, from PySCF's table. An atom's spin is that within its own sphere, so the atoms' spins add up to less than one, and H's small sphere holds only about 37% of a neutral H atom's. The spread is the share of the atoms over which the spin lies, by the participation ratio of their spins' sizes. The pattern's standard deviation is that in field of all the ESR lines together, resolved splittings included, from the couplings of all the cell's In, Ga and H, taken as those isotopes, over all directions, at a g of 2 and in a much greater field. It isn't one line's width, and where one nucleus gives most of it, ESR may see separate lines. In, Ga and Zn count as bonded to O within 2.65, 2.35 and 2.5 Å, and to H within 2.45, 2.2 and 2.25, and H to O within 1.3. Such a form is almost never the stable one, and many sites have none. Of about 2,100, 99% lay over the mean of the two neighbouring charges in HSE06, and a neutral H atom by 1.7 to 3.2 eV. In eight small radicals in r²SCAN, each element's largest principal values were on average within 3% of those of PySCF with all electrons. In another, whose spin lies in a p orbital of O, r²SCAN's isotropic part there was 50% too large, and HSE06's 4%. At a Zn with spin in its d shell, the core's term that is left out can exceed the isotropic coupling. In six defects' cells in r²SCAN, four k-points moved the largest isotropic coupling by at most 3%, though in three the gap closed, so a larger cell, which wasn't tried, might not hold the electron so. LAK's and HSE06's values are at r²SCAN's structure, and would differ at their own. No second code has repeated a film. Against the largest principal values at ten nuclei, of interstitial Zn in ZnSe, H in CaF₂, muonium in MgO and the radicals ZnH, GaO and InO, HSE06's median miss was 5%, with eight within 30%, which passes our bars of 15% and three quarters. r²SCAN's was 5%, and LAK's 6%. But the only Ga and In among them, in GaO and InO, were 46 and 68% too small in HSE06, 30 and 44% in r²SCAN, and 10 and 12% in LAK. We found no measured coupling of a vacancy, or in a film."], "members": [{"member": "cell 3, site 93", "r²SCAN": 16.7, "LAK": 16.7, "HSE06": 18.4}, {"member": "cell 7, site 112", "note": "Its form relaxes to another structure in HSE06.", "r²SCAN": 15.2, "LAK": 15.2, "HSE06": 16.3}], "agreement": {"margin": 1.0, "all methods": {"on_each_member's_sign": {"agree": 2, "disagree": 0}, "on_each_pair's_order": {"agree": 1, "disagree": 0}}, "LAK against r²SCAN": {"on_each_member's_sign": {"agree": 2, "disagree": 0}, "on_each_pair's_order": {"agree": 1, "disagree": 0}, "mean_difference": 0.0, "mean_absolute_difference_as_percent_of_the_mean_size": 0.0, "mean_absolute_difference_in_changes_between_members_as_percent_of_their_mean_size": 0.0}, "HSE06 against r²SCAN": {"on_each_member's_sign": {"agree": 2, "disagree": 0}, "on_each_pair's_order": {"agree": 1, "disagree": 0}, "mean_difference": 1.4, "mean_absolute_difference_as_percent_of_the_mean_size": 8.8, "mean_absolute_difference_in_changes_between_members_as_percent_of_their_mean_size": 40.0}}}, {"quantity": "¹H's isotropic coupling at an H that isn't a hydroxyl's at charge +1 (with a neutral H atom or a hole on O), in MHz", "methods_and_checks": ["Plane-wave PAW DFT in VASP 6.6.1, with the potentials In_d, Ga_d_GW, Zn, O and H, at 450 eV, in a periodic amorphous cell of about 72 metal atoms, made self-consistent at the one k-point (¼, ¼, ¼). Each run begins with a rough one in PBEsol, which in a charged cell gives a BRMIX warning, as it starts from neutral atoms. Every run is a single point at a structure that r²SCAN relaxed in our DFT code, in a cell that a learned potential had quenched. A defect's structure is a minimum from a search about one site. It needn't be the lowest there, nor its charge the stable one. The cell has one defect for about 100 O, and a uniform background cancels any charge. Its O are matched to the perfect film's by the least movement, which also names any vacant site, and a distance from the defect is from the nearest of that site and its H. r²SCAN and LAK are meta-GGAs, and HSE06 is a screened hybrid. A hyperfine coupling, as ESR or ENDOR sees it, is between the cell's one unpaired electron and a nucleus, with the atoms at rest, scalar relativity and no spin–orbit coupling. It has an isotropic (Fermi contact) part and a dipolar one, and its principal values include both. The core's polarisation is included for O, and left out for the metals. The nuclear g-factors are 5.586 for ¹H, −0.758 for ¹⁷O, 1.231 for ¹¹⁵In, 1.344 for ⁶⁹Ga and 0.350 for ⁶⁷Zn, from PySCF's table. An atom's spin is that within its own sphere, so the atoms' spins add up to less than one, and H's small sphere holds only about 37% of a neutral H atom's. The spread is the share of the atoms over which the spin lies, by the participation ratio of their spins' sizes. The pattern's standard deviation is that in field of all the ESR lines together, resolved splittings included, from the couplings of all the cell's In, Ga and H, taken as those isotopes, over all directions, at a g of 2 and in a much greater field. It isn't one line's width, and where one nucleus gives most of it, ESR may see separate lines. In, Ga and Zn count as bonded to O within 2.65, 2.35 and 2.5 Å, and to H within 2.45, 2.2 and 2.25, and H to O within 1.3. Such a form is almost never the stable one, and many sites have none. Of about 2,100, 99% lay over the mean of the two neighbouring charges in HSE06, and a neutral H atom by 1.7 to 3.2 eV. In eight small radicals in r²SCAN, each element's largest principal values were on average within 3% of those of PySCF with all electrons. In another, whose spin lies in a p orbital of O, r²SCAN's isotropic part there was 50% too large, and HSE06's 4%. At a Zn with spin in its d shell, the core's term that is left out can exceed the isotropic coupling. In six defects' cells in r²SCAN, four k-points moved the largest isotropic coupling by at most 3%, though in three the gap closed, so a larger cell, which wasn't tried, might not hold the electron so. LAK's and HSE06's values are at r²SCAN's structure, and would differ at their own. No second code has repeated a film. Against the largest principal values at ten nuclei, of interstitial Zn in ZnSe, H in CaF₂, muonium in MgO and the radicals ZnH, GaO and InO, HSE06's median miss was 5%, with eight within 30%, which passes our bars of 15% and three quarters. r²SCAN's was 5%, and LAK's 6%. But the only Ga and In among them, in GaO and InO, were 46 and 68% too small in HSE06, 30 and 44% in r²SCAN, and 10 and 12% in LAK. We found no measured coupling of a vacancy, or in a film."], "members": [{"r²SCAN": 0.0, "LAK": -1.0, "HSE06": 0.0}, {"r²SCAN": 862.0, "LAK": 858.0, "HSE06": 936.0}, {"note": "Its form relaxes to another structure in HSE06.", "r²SCAN": 464.0, "LAK": 460.0, "HSE06": 488.0}, {"note": "Its form relaxes to another structure in HSE06.", "r²SCAN": 690.0, "LAK": 687.0, "HSE06": 744.0}], "agreement": {"margin": 10.0, "all methods": {"on_each_member's_sign": {"agree": 3, "disagree": 0, "too_close_to_tell": 1}, "on_each_pair's_order": {"agree": 6, "disagree": 0}}, "LAK against r²SCAN": {"on_each_member's_sign": {"agree": 3, "disagree": 0, "too_close_to_tell": 1}, "on_each_pair's_order": {"agree": 6, "disagree": 0}, "mean_difference": -3.0, "mean_absolute_difference_as_percent_of_the_mean_size": 0.6, "mean_absolute_difference_in_changes_between_members_as_percent_of_their_mean_size": 0.4}, "HSE06 against r²SCAN": {"on_each_member's_sign": {"agree": 3, "disagree": 0, "too_close_to_tell": 1}, "on_each_pair's_order": {"agree": 6, "disagree": 0}, "mean_difference": 38.0, "mean_absolute_difference_as_percent_of_the_mean_size": 7.5, "mean_absolute_difference_in_changes_between_members_as_percent_of_their_mean_size": 9.0}}}, {"quantity": "⁶⁷Zn's isotropic coupling at the metal with the most spin at charge +1 (with a neutral H atom or a hole on O), in MHz", "methods_and_checks": ["Plane-wave PAW DFT in VASP 6.6.1, with the potentials In_d, Ga_d_GW, Zn, O and H, at 450 eV, in a periodic amorphous cell of about 72 metal atoms, made self-consistent at the one k-point (¼, ¼, ¼). Each run begins with a rough one in PBEsol, which in a charged cell gives a BRMIX warning, as it starts from neutral atoms. Every run is a single point at a structure that r²SCAN relaxed in our DFT code, in a cell that a learned potential had quenched. A defect's structure is a minimum from a search about one site. It needn't be the lowest there, nor its charge the stable one. The cell has one defect for about 100 O, and a uniform background cancels any charge. Its O are matched to the perfect film's by the least movement, which also names any vacant site, and a distance from the defect is from the nearest of that site and its H. r²SCAN and LAK are meta-GGAs, and HSE06 is a screened hybrid. A hyperfine coupling, as ESR or ENDOR sees it, is between the cell's one unpaired electron and a nucleus, with the atoms at rest, scalar relativity and no spin–orbit coupling. It has an isotropic (Fermi contact) part and a dipolar one, and its principal values include both. The core's polarisation is included for O, and left out for the metals. The nuclear g-factors are 5.586 for ¹H, −0.758 for ¹⁷O, 1.231 for ¹¹⁵In, 1.344 for ⁶⁹Ga and 0.350 for ⁶⁷Zn, from PySCF's table. An atom's spin is that within its own sphere, so the atoms' spins add up to less than one, and H's small sphere holds only about 37% of a neutral H atom's. The spread is the share of the atoms over which the spin lies, by the participation ratio of their spins' sizes. The pattern's standard deviation is that in field of all the ESR lines together, resolved splittings included, from the couplings of all the cell's In, Ga and H, taken as those isotopes, over all directions, at a g of 2 and in a much greater field. It isn't one line's width, and where one nucleus gives most of it, ESR may see separate lines. In, Ga and Zn count as bonded to O within 2.65, 2.35 and 2.5 Å, and to H within 2.45, 2.2 and 2.25, and H to O within 1.3. Such a form is almost never the stable one, and many sites have none. Of about 2,100, 99% lay over the mean of the two neighbouring charges in HSE06, and a neutral H atom by 1.7 to 3.2 eV. In eight small radicals in r²SCAN, each element's largest principal values were on average within 3% of those of PySCF with all electrons. In another, whose spin lies in a p orbital of O, r²SCAN's isotropic part there was 50% too large, and HSE06's 4%. At a Zn with spin in its d shell, the core's term that is left out can exceed the isotropic coupling. In six defects' cells in r²SCAN, four k-points moved the largest isotropic coupling by at most 3%, though in three the gap closed, so a larger cell, which wasn't tried, might not hold the electron so. LAK's and HSE06's values are at r²SCAN's structure, and would differ at their own. No second code has repeated a film. Against the largest principal values at ten nuclei, of interstitial Zn in ZnSe, H in CaF₂, muonium in MgO and the radicals ZnH, GaO and InO, HSE06's median miss was 5%, with eight within 30%, which passes our bars of 15% and three quarters. r²SCAN's was 5%, and LAK's 6%. But the only Ga and In among them, in GaO and InO, were 46 and 68% too small in HSE06, 30 and 44% in r²SCAN, and 10 and 12% in LAK. We found no measured coupling of a vacancy, or in a film."], "members": [{"member": "cell 3, site 93, Zn 49 (4 O and 1 H)", "r²SCAN": -39.0, "LAK": -41.0, "HSE06": -37.0}, {"member": "cell 7, site 112, Zn 51 (3 O and 2 H)", "note": "Its form relaxes to another structure in HSE06.", "r²SCAN": -43.0, "LAK": -42.0, "HSE06": -43.0}], "agreement": {"margin": 10.0, "all methods": {"on_each_member's_sign": {"agree": 2, "disagree": 0}, "on_each_pair's_order": {"agree": 0, "disagree": 0, "too_close_to_tell": 1}}, "LAK against r²SCAN": {"on_each_member's_sign": {"agree": 2, "disagree": 0}, "on_each_pair's_order": {"agree": 0, "disagree": 0, "too_close_to_tell": 1}, "mean_difference": -0.5, "mean_absolute_difference_as_percent_of_the_mean_size": 3.7, "mean_absolute_difference_in_changes_between_members_as_percent_of_their_mean_size": null}, "HSE06 against r²SCAN": {"on_each_member's_sign": {"agree": 2, "disagree": 0}, "on_each_pair's_order": {"agree": 0, "disagree": 0, "too_close_to_tell": 1}, "mean_difference": 1.0, "mean_absolute_difference_as_percent_of_the_mean_size": 2.4, "mean_absolute_difference_in_changes_between_members_as_percent_of_their_mean_size": null}}}, {"quantity": "¹H's isotropic coupling at an H that isn't a hydroxyl's at charge +1 (with one electron trapped on metals), in MHz", "methods_and_checks": ["Plane-wave PAW DFT in VASP 6.6.1, with the potentials In_d, Ga_d_GW, Zn, O and H, at 450 eV, in a periodic amorphous cell of about 72 metal atoms, made self-consistent at the one k-point (¼, ¼, ¼). Each run begins with a rough one in PBEsol, which in a charged cell gives a BRMIX warning, as it starts from neutral atoms. Every run is a single point at a structure that r²SCAN relaxed in our DFT code, in a cell that a learned potential had quenched. A defect's structure is a minimum from a search about one site. It needn't be the lowest there, nor its charge the stable one. The cell has one defect for about 100 O, and a uniform background cancels any charge. Its O are matched to the perfect film's by the least movement, which also names any vacant site, and a distance from the defect is from the nearest of that site and its H. r²SCAN and LAK are meta-GGAs, and HSE06 is a screened hybrid. A hyperfine coupling, as ESR or ENDOR sees it, is between the cell's one unpaired electron and a nucleus, with the atoms at rest, scalar relativity and no spin–orbit coupling. It has an isotropic (Fermi contact) part and a dipolar one, and its principal values include both. The core's polarisation is included for O, and left out for the metals. The nuclear g-factors are 5.586 for ¹H, −0.758 for ¹⁷O, 1.231 for ¹¹⁵In, 1.344 for ⁶⁹Ga and 0.350 for ⁶⁷Zn, from PySCF's table. An atom's spin is that within its own sphere, so the atoms' spins add up to less than one, and H's small sphere holds only about 37% of a neutral H atom's. The spread is the share of the atoms over which the spin lies, by the participation ratio of their spins' sizes. The pattern's standard deviation is that in field of all the ESR lines together, resolved splittings included, from the couplings of all the cell's In, Ga and H, taken as those isotopes, over all directions, at a g of 2 and in a much greater field. It isn't one line's width, and where one nucleus gives most of it, ESR may see separate lines. In, Ga and Zn count as bonded to O within 2.65, 2.35 and 2.5 Å, and to H within 2.45, 2.2 and 2.25, and H to O within 1.3. Such a form is almost never the stable one, and many sites have none. Of about 2,100, 99% lay over the mean of the two neighbouring charges in HSE06, and a neutral H atom by 1.7 to 3.2 eV. In eight small radicals in r²SCAN, each element's largest principal values were on average within 3% of those of PySCF with all electrons. In another, whose spin lies in a p orbital of O, r²SCAN's isotropic part there was 50% too large, and HSE06's 4%. At a Zn with spin in its d shell, the core's term that is left out can exceed the isotropic coupling. In six defects' cells in r²SCAN, four k-points moved the largest isotropic coupling by at most 3%, though in three the gap closed, so a larger cell, which wasn't tried, might not hold the electron so. LAK's and HSE06's values are at r²SCAN's structure, and would differ at their own. No second code has repeated a film. Against the largest principal values at ten nuclei, of interstitial Zn in ZnSe, H in CaF₂, muonium in MgO and the radicals ZnH, GaO and InO, HSE06's median miss was 5%, with eight within 30%, which passes our bars of 15% and three quarters. r²SCAN's was 5%, and LAK's 6%. But the only Ga and In among them, in GaO and InO, were 46 and 68% too small in HSE06, 30 and 44% in r²SCAN, and 10 and 12% in LAK. We found no measured coupling of a vacancy, or in a film."]}]}